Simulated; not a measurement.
{"formula": "WS2", "space_group": "P6_3/mmc", "property": "point defect", "of": {"defect": "interstitial H"}, "method": {"name": "r²SCAN+rVV10 supercell at one k-point, searched from several starting structures in PBEsol, corrected for its size, and set against HSE06's band edges", "program": "VASP 6.6.1, with our DFT code for the band edges and the permittivity, and pydefect 0.10.1 for the correction", "known_error": "This sort of defect wasn't checked systematically, but donors' levels deeper than 0.1 eV were 0.4 eV from measured ones on average, and anion vacancies' 0.6 eV; formation energies were 0.5 eV off for Schottky and Frenkel pairs, nearly all in halides, and a like calculation of neutral oxygen vacancies was 0.8 eV off."}, "notes": ["Charges from +1 to −1 were calculated, in a supercell of 54 atoms whose images lie 9.5 Å apart. There, at one mean-value k-point, away from Γ, VASP relaxed twelve defect structures with PBEsol, and then, with r²SCAN+rVV10, the best at each charge that the defect held. A relaxation stops, often at its first step in the second functional, once it is predicted to gain under 4 meV more in the first or 8 meV in the second, and that gain is counted. One that runs out of steps may have up to 50 meV left. The size correction (after Kumagai and Oba) uses a static permittivity of 5.2 to 13.2 by axis.", "H₂ is taken as no richer than at 1000 K and 1 bar, and all else is at 0 K. Steam and hydrogen's other gaseous compounds are counted only as solids at 0 K, so in a crystal that hydrogen reduces easily the true formation energy is higher.", "Only the nearest neighbours are listed, so longer bonds may be left out.", "The remaining notes are on the crystal's structure and ground state.", "A crystal with this formula and space group has been made, but this one began from another, predicted structure, and needn't have the same arrangement of atoms.", "The gap in r²SCAN+rVV10 is typically 20 to 30% too narrow, by our tests."], "caution": "Some of these results are doubtful; see the notes after them.", "values": {"host_band_gap_eV": 1.66, "stable_charges": [1, 0], "transition_levels": [{"charges": "+1/0", "above_valence_band_eV": 1.01, "below_conduction_band_eV": 0.65}], "formation_energy_with_fermi_level_at_valence_band_top_eV": {"+1": 1.55, "0": 2.56, "-1": 4.28}, "formation_energy_with_fermi_level_in_mid_gap_eV": 2.38, "growth_for_these_energies": {"favours_the_defect": "most", "chemical_potentials_from_elements_at_0_K_eV": {"H": -0.71}, "in_equilibrium_with": ["H₂ gas at 1000 K and 1 bar"]}, "unpaired_electrons": {"+1": 0, "0": 1}, "capture_of_a_carrier": {"charge_before": 0, "captures": "hole", "zero_phonon_line_eV": 1.01, "relaxation_energy_eV": 0.42, "mean_phonon_energy_meV": 47, "huang_rhys_factor": null, "classical_barrier_to_nonradiative_capture_eV": 0.21, "emission_peak_if_radiative_eV": 0.6, "emission_width_at_300_K_eV": 0.39}}, "structure": {"cell": {"a": 3.173, "c": 12.623}, "sites": [["W", "2b", 0, 0, 0.25], ["S", "4f", "1/3", "2/3", 0.1263]], "relaxed_in": "r²SCAN+rVV10", "starting_structure": "a calculated one from the Open Quantum Materials Database"}, "ground_state": {"method": "r²SCAN+rVV10", "program": "our DFT code", "energy_above_hull_meV_per_atom": 6, "magnetic_order": "none"}, "notes_on_the_results": {"notes": ["Aligned by the mean electrostatic potential, HSE06's valence-band top lies 0.23 eV below r²SCAN+rVV10's, and its conduction-band bottom 0.19 eV above r²SCAN+rVV10's, whose gap is 1.23 eV with the supercell's settings. These values leave out spin–orbit coupling, which narrows the ground state's gap by 0.06 eV. Unless it is said below, a deep level stays put while those edges move, so its depth changes by that edge's shift.", "No negative state was found to be stable in the gap (though the crossing (0/−1) lies only 0.06 eV inside the conduction band).", "At a charge of +1, it has 1 S at 1.36 Å. At a charge of 0, with one unpaired electron and 60% of the atoms' spin on one W, it has 1 S at 1.43 Å.", "At a charge of −1 it or the atoms near it can rearrange, but the best such structure that was found misses being stable by 0.06 eV where it comes nearest: it has 6 S at 2.36 to 2.44 Å.", "At a charge of 0 the defect can capture a hole from the valence-band top, which frees 1.01 eV. The atoms then move, by 4.8 amu^½ Å in mass-weighted distance, and give 0.42 eV to phonons, so the emission peaks at 0.60 eV. By the forces that set off that motion, the phonons' mean energy is 47 meV, and so the Huang–Rhys factor is 8.9. That makes the band 0.33 eV wide at half its height in the cold, and 0.39 eV at 300 K. The two states' parabolas cross 0.21 eV up, which is the classical barrier to capture without light. Any error in HSE06's gap passes into these energies. Stiff modes rule the phonons' mean energy, and far softer ones the atoms' motion, so that Huang–Rhys factor can't be trusted. In our tests in GaN, this method's emission peaks were 0.15 to 0.9 eV too low.", "The remaining notes are on the crystal's structure and ground state.", "The crystal lies 6 meV per atom above another structure of this formula, a measured one (COD 9012191) in space group P6_3/mmc too but with its atoms arranged differently."]}, "run_times": {"this_property": ["Our DFT code, r²SCAN single point, 2 runs (6 atoms): 3 s (98 k-points) and 4 s (432 k-points) on 4 vCPUs (AMD EPYC).", "Our DFT code, r²SCAN single point with band energies, 4 runs (6 atoms): from 3 s (98 k-points, bands at 14 k-points) to 6 s (243 k-points, bands at 4 k-points) on 4 vCPUs (AMD EPYC), summing to 19 s.", "Our DFT code, HSE06 single point with band energies (6 atoms, 243 k-points, bands at 4 k-points): 52 s on 16 vCPUs (AMD EPYC).", "Our DFT code, r²SCAN DFPT Γ-point phonons, permittivity and Born charges with their ground state (6 atoms, 243 k-points, further k-points of its own for the field's response): 17 s on 16 vCPUs (AMD EPYC).", "pydefect, finite-size charge corrections, 17 runs: 2 to 4 s each on 4 vCPUs (AMD EPYC), summing to 47 s.", "Its runs, timed or not, include those on the perfect crystal, and any on an element, but not those behind its hull of competing phases."]}}